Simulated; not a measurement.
{"formula": "Ba7SrAu3", "space_group": "P3m1", "property": "Bader charges", "method": {"name": "r²SCAN+rVV10, with Bader's analysis of the density", "program": "our DFT code", "known_error": "In our tests on over 100 crystals, our DFT code's and VASP's mean charges of an element differed by 0.01 e in the median, and by about 0.3 e at most, in perchlorates, where our DFT code's match a calculation with all the electrons."}, "notes": ["Sites are numbered by element in the order of the structure's list, and are given only where an element's atoms differ by 0.05 e or more.", "A Bader charge is not an oxidation state: in a salt it's usually smaller, and in an alloy it also counts how the atoms share the space.", "Our own script averages the atoms' charges, and gives any maximum of the density on a bond between two like atoms of a non-metal or metalloid to those atoms.", "The values leave out spin–orbit coupling."], "caution": "Some of these results are doubtful; see the notes after them.", "values": {"mean_charges_e": null}, "structure": {"cell": {"a": 9.273, "c": 7.49}, "sites": [["Ba", "1a", 0, 0, 0], ["Ba", "3d", 0.4963, 0.5037, 0.0143], ["Ba", "3d", 0.8349, 0.1651, 0.5244], ["Sr", "1b", "1/3", "2/3", 0.5339], ["Au", "3d", 0.1696, 0.8304, 0.7629]], "relaxed_in": "r²SCAN+rVV10", "starting_structure": "a calculated one from the Alexandria database"}, "ground_state": {"method": "r²SCAN+rVV10", "program": "our DFT code", "energy_above_hull_meV_per_atom": 20, "magnetic_order": "ferromagnetic", "kind_of_order_is_decided_in_this_method": false}, "notes_on_the_results": {"notes": ["A run for this analysis departs from the ground state's: a moment differs by 1.01 μB. So one of the two isn't converged, or they are in different states. For that reason its figures, which follow, don't count as the crystal's values.", "Bader charges, in e, as each element's mean: Ba +0.66, Sr +0.79 and Au −1.75.", "The density has maxima away from the nuclei, whose 0.14 electrons per formula unit belong to no atom.", "Where an element's atoms differ, their charges by site are: Ba1 +0.83, Ba2 +0.66 and Ba3 +0.60.", "The atoms' regions have mean volumes, in Å³, of: Ba 51.8, Sr 41.9 and Au 49.5.", "The remaining notes are on the crystal's structure and ground state.", "The magnetic order is undecided, since a rougher run with opposed spins, which are slight within the atomic spheres, ended near or below parallel spins and wasn't followed up. DFT often gives a metal weak moments that the real one lacks, so this one's may not be real."]}, "run_times": {"this_property": ["Our DFT code, r²SCAN+rVV10 single point with Bader charges (11 atoms, 189 k-points, spin-polarised): 7.0 min on 16 vCPUs (AMD EPYC)."]}}